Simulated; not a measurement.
{"reaction": "Si(NH2)4 → Si(NH2)3 + NH2", "what": "Loss of NH2 from tetraaminosilane as a radical, in the gas", "ligands": {"NH2": "amido"}, "about": "Each species is calculated as one uncharged molecule in vacuum, in its lowest form found, whatever its form in a real solid, liquid or vapour. Molecules are chosen to fill series, and some have never been made.", "series": ["Loss of NH2 from M(NH2)4 as a radical, in the gas", "Loss of X from Si(NH2)3X as a radical, in the gas", "Loss of X from SiX4 as a radical, in the gas", "Loss of NH2 from Si(NH2)3Z as a radical, in the gas", "Loss of NH2 from Si(NH2)Z3 as a radical, in the gas", "Loss of NH2 from Si(NH2)ₙMe₄₋ₙ as a radical, in the gas", "Loss of NH2 from Si(NH2)ₙ(NMe2)₄₋ₙ as a radical, in the gas", "Loss of NH2 from Si(NH2)ₙCl₄₋ₙ as a radical, in the gas"], "method": {"program": "The DFT code, in Gaussian basis sets, with all electrons and scalar relativity (X2C).", "structures": "Shapes, conformers and spins were searched with the learned potential OrbMol-v2. The lowest few of each spin were then relaxed in PBE0-D3(BJ), which also gave the harmonic vibrations. That used x2c-TZVPPall on C and H, and the energies' basis on other atoms.", "energies": "Single points on those structures, each with a search for lower electronic states, in x2c-TZVPPall (quadruple zeta from K on) with added diffuse functions, and with no counterpoise correction. Open shells are unrestricted, and so is a singlet where that lowers it. Each species has the spin that is lowest in ωB97M-V, which is the main method. ωB97M(2) is a double hybrid.", "CCSD(T)": "On restricted Hartree–Fock orbitals, in x2c-TZVPPall, plus MP2's change on going to x2c-QZVPPall with added diffuse functions. Hf to Hg instead have cc-pwCVTZ-PP and cc-pwCVQZ-PP, with core potentials. The valence is correlated, with any shells just under it, and the rest is frozen. It isn't extrapolated to a complete basis.", "thermal_terms": "An ideal gas at 1 bar, of rigid rotors with PBE0-D3(BJ)'s unscaled harmonic vibrations. The entropy of modes under about 100 cm⁻¹ is damped by Grimme's formula. Only one conformer counts, so entropies and free energies of floppy molecules are rough. All the methods share these terms, and the spin–orbit shift.", "charges_and_bond_orders": "Intrinsic charges and spin populations come from the DFT code's own form of intrinsic atomic orbitals, and bond orders are Wiberg–Mayer indices in similar orbitals.", "spin_orbit_coupling": "Only degenerate radicals' first-order lowering is counted, from their PBE0 orbitals, or for a free atom from the DFT code's built-in PBE atom."}, "check_against_measurements": "This reaction counts as unchecked, as the check had too few cases like it. On 36 measured main-group bond enthalpies (nearly all to H, halogens or alkyls, and none of them to Ga or In), ωB97M-V is off by a mean of 10 kJ/mol (3.1%), and passes the marks that were set beforehand.", "check_of_the_search": "Of 139 random reactions that were searched again, with 2.5 times the effort and other random starts, 0 of 263 species and 2 of 32 saddles came out over 4 kJ/mol lower. The largest fall in a barrier was 41 kJ/mol (13%). The reaction enthalpies moved by a mean of 0.1 kJ/mol (0.04%). That leaves out 1 whose repeat hadn't ended.", "products_less_reactants": {"enthalpy_at_298_K_kJ_per_mol": {"ωB97M-V": 482.8, "PBE0-D3(BJ)": 455.4, "r²SCAN-D4": 445.2, "ωB97M(2)": 482.9, "CCSD(T)": 476.3}, "agreement": "The 5 values agree on its sign. They span 38 kJ/mol, or 8% of ωB97M-V's.", "its_parts_kJ_per_mol": {"ωB97M-V electronic energy": 500.7, "spin–orbit shift": 0.0, "PBE0-D3(BJ) zero-point energy": -25.0, "heating to 298 K": 7.1}, "PBE0-D3(BJ)_entropy_at_298_K_J_per_mol_K": 191, "ωB97M-V_Gibbs_energy_at_1_bar_kJ_per_mol": {"298 K": 426, "500 K": 388, "700 K": 350}, "D3(BJ)_dispersion's_part_of_PBE0's_value_kJ_per_mol": 6.0}, "the_broken_bond_in_PBE0-D3(BJ)": {"ligand": "NH2", "distances_Å": {"Si–N": 1.718}, "bond_order": 0.84, "relaxed_force_constant_N_per_m": 396, "ligand's_intrinsic_charge_e": -0.39, "ligand's_Bader_charge_e": -0.79, "electronic_energy_to_part_the_unrelaxed_fragments_kJ_per_mol": 481, "their_relaxation_afterwards_kJ_per_mol": {"the rest": -4, "the ligand": -5}}, "ceilings_on_the_rate": {"method": "A rough ceiling, as no path was searched: the equilibrium constant, times the rate at which the two products would rejoin if every collision of hard spheres 5 Å across did so, and at most kT/h. A barrier to rejoining, a change of spin or the need to line up makes the real rate lower, perhaps by powers of ten. It's the forward rate alone, in the high-pressure limit, so a small molecule at a reactor's pressure can be far slower, and a surface far faster. The rates aren't checked against measurements, and an error of 10 kJ/mol changes one 8-fold at 300 °C. The methods share their entropies, whose error can be tenfold too, and isn't in the spread.", "200 °C": {"log10_of_the_rate_per_s": {"ωB97M-V": -33.3, "PBE0-D3(BJ)": -30.3, "r²SCAN-D4": -29.2, "ωB97M(2)": -33.4, "CCSD(T)": -32.6}, "spread_across_methods_in_powers_of_ten": 4.2, "in_ωB97M-V": {"set_by": "the products' parting", "ΔH_kJ_per_mol": 483, "log10_of_the_prefactor_of_exp(−ΔH/RT)_per_s": 19.9}}, "300 °C": {"log10_of_the_rate_per_s": {"ωB97M-V": -24.1, "PBE0-D3(BJ)": -21.6, "r²SCAN-D4": -20.7, "ωB97M(2)": -24.1, "CCSD(T)": -23.5}, "spread_across_methods_in_powers_of_ten": 3.4, "in_ωB97M-V": {"set_by": "the products' parting", "ΔH_kJ_per_mol": 482, "log10_of_the_prefactor_of_exp(−ΔH/RT)_per_s": 19.8}}, "400 °C": {"log10_of_the_rate_per_s": {"ωB97M-V": -17.6, "PBE0-D3(BJ)": -15.5, "r²SCAN-D4": -14.7, "ωB97M(2)": -17.6, "CCSD(T)": -17.1}, "spread_across_methods_in_powers_of_ten": 2.9, "in_ωB97M-V": {"set_by": "the products' parting", "ΔH_kJ_per_mol": 481, "log10_of_the_prefactor_of_exp(−ΔH/RT)_per_s": 19.7}}}, "species": [{"species": "Si(NH2)4", "name": "tetraaminosilane", "formula": "H8N4Si", "spin": "singlet", "starts_relaxed": {"by the learned potential": 32, "by DFT, until clearly higher": 1}, "in_PBE0-D3(BJ)": {"bonds_to_the_centre": [{"ligand": "NH2", "count": 4, "distances_Å": {"Si–N": 1.718}, "bond_order": 0.84, "relaxed_force_constant_N_per_m": 396, "ligand's_intrinsic_charge_e": -0.39}], "angles_degrees": {"N–Si–N": [103, 124]}, "centre's_charge_e": {"intrinsic": 1.55, "Bader": 3.16}, "dipole_moment_D": 0.0, "highest_filled_level_eV": -6.82, "orbital_gap_eV": 6.48, "zero_point_energy_kJ_per_mol": 280.7, "entropy_at_298_K_J_per_mol_K": 337, "strongest_harmonic_infrared_bands_[cm⁻¹,km/mol]": [[434, 548], [455, 164], [846, 154], [955, 469], [1573, 282]], "atoms_Å": "Si 0.000 0.000 0.000; N 0.452 0.897 1.393; H 1.376 0.788 1.777; H -0.225 1.065 2.118; N 1.384 0.145 -1.007; H 1.841 1.036 -1.099; H 1.434 -0.380 -1.863; N -1.543 0.651 -0.383; H -1.686 1.646 -0.347; H -2.093 0.230 -1.113; N -0.294 -1.692 -0.004; H -1.124 -2.054 0.434; H 0.477 -2.331 0.094"}}, {"species": "Si(NH2)3", "name": "triamidosilicon", "formula": "H6N3Si", "spin": "doublet", "⟨S²⟩_in_ωB97M-V": 0.752, "starts_relaxed": {"by the learned potential": 32, "by DFT, until clearly higher": 2}, "in_PBE0-D3(BJ)": {"bonds_to_the_centre": [{"ligand": "NH2", "count": 3, "distances_Å": {"Si–N": 1.725}, "bond_order": 0.93, "relaxed_force_constant_N_per_m": 342, "ligand's_intrinsic_charge_e": -0.36}], "angles_degrees": {"N–Si–N": [108]}, "centre's_charge_e": {"intrinsic": 1.09, "Bader": 2.32}, "centre's_intrinsic_spin_population": 0.69, "dipole_moment_D": 0.24, "highest_filled_level_eV": -4.7, "orbital_gap_eV": 3.39, "zero_point_energy_kJ_per_mol": 205.2, "entropy_at_298_K_J_per_mol_K": 333, "strongest_harmonic_infrared_bands_[cm⁻¹,km/mol]": [[404, 176], [425, 224], [890, 250], [1565, 184], [3700, 84]], "atoms_Å": "Si 0.000 0.000 0.000; N -0.754 -1.072 -1.121; H -0.987 -2.013 -0.850; H -1.450 -0.688 -1.741; N -0.451 1.611 -0.423; H -1.261 2.040 -0.007; H 0.289 2.282 -0.558; N 1.708 -0.140 -0.199; H 2.328 0.040 0.574; H 2.051 -0.896 -0.772"}}, {"species": "NH2", "name": "aminyl radical", "formula": "H2N", "smiles": "[NH2]", "spin": "doublet", "⟨S²⟩_in_ωB97M-V": 0.753}], "run_times": ["search over shapes, conformers and spins, with the learned potential OrbMol-v2, 3 runs (3 to 13 atoms): 13 to 42 s each on 4 vCPUs (AMD EPYC).", "PBE0-D3(BJ) relaxations and vibrations, in the DFT code, 3 runs (3 to 13 atoms): 11 to 93 s each on 4 vCPUs (AMD EPYC).", "single points in four functionals, with PBE0's charges and bond orders, in the DFT code, 3 runs (3 to 13 atoms): 13 to 76 s each on 4 vCPUs (AMD EPYC).", "CCSD(T) in a triple-zeta basis, and MP2 in a quadruple-zeta one, in the DFT code (13 atoms): 32 s on 16 vCPUs (AMD EPYC).", "CCSD(T) in a triple-zeta basis, and MP2 in a quadruple-zeta one, in the DFT code (10 atoms): 70 s on 8 vCPUs (AMD EPYC).", "CCSD(T) in a triple-zeta basis, and MP2 in a quadruple-zeta one, in the DFT code (3 atoms): 6 s on 4 vCPUs (AMD EPYC).", "PBE0-D3(BJ) single points of the two unrelaxed fragments, in the DFT code (10 atoms): 6 s on 4 vCPUs (AMD EPYC)."]}